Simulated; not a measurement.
{"formula": "Fe3Al5O12", "space_group": "C2/m", "property": "electric field gradients and quadrupole couplings", "method": {"name": "r²SCAN+U (U = 2.5 eV on Fe)", "program": "dft", "known_error": "In our tests on 74 crystals, none a known magnet or with a U, 83 quadrupole couplings lay typically 10% from the measured ones, but small ones can be far off, and in four salts with nearly degenerate d orbitals Fe's Mössbauer splittings were mostly 1.6 to 3 times too large."}, "notes": ["The gradients are for atoms at rest. Vzz is the tensor's principal value of largest size. A coupling is the size of eQVzz/h, for the isotope's tabulated quadrupole moment Q (Stone, IAEA, INDC(NDS)-0833, 2021). A site's number counts its element's sites in the structure's order.", "The gradients are those of the magnetic state, whose order, uneven filling of the orbitals or slight distortion can give a site a gradient or an asymmetry that the structure's symmetry forbids. Where it makes a site's atoms differ, the largest is given. An NQR line leaves out the hyperfine field of that order, which would split it.", "The remaining notes are on the crystal's structure and ground state.", "In our tests on oxides, the gap in r²SCAN with a U missed measured ones by 0.5 eV on average, and was about as often too wide as too narrow.", "r²SCAN+U can choose the wrong magnetic order, or give one to a crystal that really has none."], "structure": {"cell": {"a": 9.913, "b": 5.716, "c": 13.953, "beta": 90.22}, "sites": [["Fe", "4i", 0.0046, 0, 0.1208], ["Fe", "4i", 0.3294, 0, 0.2063], ["Fe", "4i", 0.3338, 0, 0.4537], ["Al", "4e", 0.25, 0.25, 0], ["Al", "4i", 0.1649, 0, 0.6643], ["Al", "4i", 0.3403, 0, 0.8385], ["Al", "8j", 0.0818, 0.2465, 0.336], ["O", "4i", 0.0005, 0, 0.7401], ["O", "4i", 0.1617, 0, 0.4002], ["O", "4i", 0.1817, 0, 0.9209], ["O", "4i", 0.322, 0, 0.0756], ["O", "4i", 0.3342, 0, 0.595], ["O", "4i", 0.4834, 0, 0.7488], ["O", "8j", 0.0806, 0.2422, 0.5998], ["O", "8j", 0.1026, 0.259, 0.0848], ["O", "8j", 0.2402, 0.2803, 0.2529]], "relaxed_in": "r²SCAN+U (U = 2.5 eV on Fe)", "starting_structure": "a calculated one from the Alexandria database"}, "values": {"sites": {"Fe1": {"Vzz_1e21_V_per_m2": 6.15, "asymmetry": 0.05}, "Fe2": {"Vzz_1e21_V_per_m2": -5.75, "asymmetry": 0.16}, "Fe3": {"Vzz_1e21_V_per_m2": -0.64, "asymmetry": 0.09}, "Al1": {"Vzz_1e21_V_per_m2": 1.23, "asymmetry": 0.74, "Vzz_axis": "at 82° to its shortest bond (to O)", "isotope": "27Al", "quadrupole_coupling_size_MHz": 4.37, "highest_NQR_line_MHz": 1.21}, "Al2": {"Vzz_1e21_V_per_m2": 1.51, "asymmetry": 0.27, "Vzz_axis": "at 83° to its shortest bond (to O)", "isotope": "27Al", "quadrupole_coupling_size_MHz": 5.34, "highest_NQR_line_MHz": 1.58}, "Al3": {"Vzz_1e21_V_per_m2": 1.21, "asymmetry": 0.39, "Vzz_axis": "at 79° to its shortest bond (to O)", "isotope": "27Al", "quadrupole_coupling_size_MHz": 4.29, "highest_NQR_line_MHz": 1.25}, "Al4": {"Vzz_1e21_V_per_m2": 1.2, "asymmetry": 0.44, "Vzz_axis": "at 79° to its shortest bond (to O)", "isotope": "27Al", "quadrupole_coupling_size_MHz": 4.27, "highest_NQR_line_MHz": 1.24}, "O1": {"Vzz_1e21_V_per_m2": 2.17, "asymmetry": 0.03, "isotope": "17O", "quadrupole_coupling_size_MHz": 1.34, "highest_NQR_line_MHz": 0.403}, "O2": {"Vzz_1e21_V_per_m2": -4.88, "asymmetry": 0.51, "isotope": "17O", "quadrupole_coupling_size_MHz": 3.02, "highest_NQR_line_MHz": 0.865}, "O3": {"Vzz_1e21_V_per_m2": 2.55, "asymmetry": 0.03, "isotope": "17O", "quadrupole_coupling_size_MHz": 1.58, "highest_NQR_line_MHz": 0.473}, "O4": {"Vzz_1e21_V_per_m2": -4.53, "asymmetry": 0.78, "isotope": "17O", "quadrupole_coupling_size_MHz": 2.81, "highest_NQR_line_MHz": 0.77}, "O5": {"Vzz_1e21_V_per_m2": 1.8, "asymmetry": 0.02, "isotope": "17O", "quadrupole_coupling_size_MHz": 1.11, "highest_NQR_line_MHz": 0.334}, "O6": {"Vzz_1e21_V_per_m2": 2.58, "asymmetry": 0.4, "isotope": "17O", "quadrupole_coupling_size_MHz": 1.6, "highest_NQR_line_MHz": 0.465}, "O7": {"Vzz_1e21_V_per_m2": -4.98, "asymmetry": 0.52, "isotope": "17O", "quadrupole_coupling_size_MHz": 3.08, "highest_NQR_line_MHz": 0.883}, "O8": {"Vzz_1e21_V_per_m2": -5.05, "asymmetry": 0.63, "isotope": "17O", "quadrupole_coupling_size_MHz": 3.13, "highest_NQR_line_MHz": 0.879}, "O9": {"Vzz_1e21_V_per_m2": 2.69, "asymmetry": 0.52, "isotope": "17O", "quadrupole_coupling_size_MHz": 1.67, "highest_NQR_line_MHz": 0.477}}}, "ground_state": {"method": "r²SCAN+U", "program": "dft", "energy_above_hull_meV_per_atom": 62, "magnetic_order": "antiferromagnetic"}, "notes_on_the_results": {"notes": ["By Löwdin's projections, Al1's p orbital along the axis of Vzz holds 0.43 electrons, and the two across it 0.43 each on average; Al2's p orbital along the axis of Vzz holds 0.42 electrons, and the two across it 0.43 each on average; Al3's p orbital along the axis of Vzz holds 0.43 electrons, and the two across it 0.43 each on average. These counts move charge from anions to cations, so they compare only between sites with like neighbours, and to about 0.03 electron. In our tests an imbalance of under 0.2 electron followed the gradient poorly."]}, "run_times": {"this_property": ["r²SCAN+U single point with electric field gradients (80 atoms, 60 k-points, spin-polarised): 2.9 min on 16 vCPUs (AMD EPYC).", "r²SCAN+U single point (80 atoms, 60 k-points, spin-polarised): 2.8 min on 16 vCPUs (AMD EPYC).", "Together these used 91 vCPU-minutes."]}}